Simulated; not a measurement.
{"formula": "Ag2PO3F", "space_group": "C2/c", "property": "point defect", "of": {"defect": "interstitial F"}, "method": {"name": "HSE06 supercell at one k-point, with the atoms held where r²SCAN left them after a search in PBEsol, and corrected for its size", "program": "VASP 6.6.1, with our DFT code for the band gap and the permittivities, and pydefect 0.10.1 for the correction", "known_error": "This sort of defect wasn't checked systematically, but donors' levels deeper than 0.1 eV were 0.3 eV from measured ones on average, and anion vacancies' 0.5 eV; it binds localised holes less deeply than our study in r²SCAN, by up to 2 eV in the widest gaps."}, "notes": ["Charges from +1 to −1 were calculated, in a supercell of 112 atoms whose images lie 10.8 Å apart. There, at one mean-value k-point, away from Γ, VASP relaxed nine defect structures with PBEsol, and then, with r²SCAN, the best at each charge that the defect held. A relaxation stops, often at its first step in the second functional, once it is predicted to gain under 4 meV more in the first or 8 meV in the second, and that gain is counted. One that runs out of steps may have up to 50 meV left. The size correction (after Kumagai and Oba) uses a static permittivity of 7.5 to 9.1 by axis.", "Each charge's spin was chosen at a k-point that splits degenerate levels, and in PBEsol unless another came close there, so a higher one may be the true one. Only its likeliest places were calculated, so a lower one may have been missed. Only the nearest neighbours are listed, so longer bonds may be left out.", "The remaining notes are on the crystal's structure and ground state.", "r²SCAN puts Cu's and Ag's filled d levels too high, so such a compound's gap is typically 0.8 to 1.5 eV too narrow, and can close."], "caution": "Some of these results are doubtful; see the notes after them.", "values": {"host_band_gap_eV": 2.67, "stable_charges": [0, -1], "further_charges_may_be_stable": true, "transition_levels": [{"charges": "0/-1", "above_valence_band_eV": 0.79, "below_conduction_band_eV": 1.89}]}, "structure": {"cell": {"a": 9.35, "b": 5.446, "c": 14.825, "beta": 84.83}, "sites": [["Ag", "4a", 0, 0, 0], ["Ag", "4e", 0, 0.0336, 0.25], ["Ag", "8f", 0.1255, 0.4466, 0.6768], ["P", "8f", 0.1947, 0.4506, 0.883], ["O", "8f", 0.0802, 0.2547, 0.8751], ["O", "8f", 0.1539, 0.1491, 0.1146], ["O", "8f", 0.1839, 0.3364, 0.3176], ["F", "8f", 0.1571, 0.4339, 0.4805]], "relaxed_in": "r²SCAN", "starting_structure": "a measured one from the Crystallography Open Database"}, "ground_state": {"method": "r²SCAN", "program": "our DFT code", "energy_above_hull_meV_per_atom": 4, "magnetic_order": "none"}, "notes_on_the_results": {"notes": ["VASP then ran HSE06 on two of the defect's structures and on the perfect cell, with the atoms held. Those are the states that were stable in r²SCAN or might become so, and the hybrid hasn't tested any other charge. The valence-band top is the perfect cell's highest level, moved by r²SCAN's step from its k-point to the true top, and the gap of 2.7 eV is HSE06's by our DFT code.", "As the Fermi level rises through the gap, the defect's charge goes from 0 to −1. (0/−1) lies 0.79 eV above the valence-band top and 1.89 eV below the conduction-band bottom. No positive state was found to be stable in the gap (but no starting structure put a second hole into the first one's distortion).", "Counting from the valence-band top, the study from r²SCAN's energies, in the same gap, has (0/−1) at 1.47 eV. That study's energy at a charge of 0 isn't plain r²SCAN's, whose self-interaction tends to spread a carrier. The trapped hole's energy is taken from its orbital, as calculated in the same structure without that carrier.", "At a charge of −1, it has 3 Ag at 2.14 to 2.38 Å, and 2 O atoms have moved 0.9 to 1.0 Å away from it. At a charge of 0, with one unpaired electron and 51% of the atoms' spin on one Ag, it has 3 Ag at 2.12 to 2.46 Å and 1 O at 2.57 Å, and one O atom has moved 1.2 Å away from it.", "With self-interaction taken out, the study in r²SCAN traps a hole 1.47 eV from the valence-band top, at a charge of 0. Methods can differ by half an eV or more on such a carrier, even on one structure.", "Not every starting structure settled in the search for a distortion that traps a hole at a charge of −1, so a lower state at a charge of 0 may have been missed.", "HSE06 often makes so wide a gap too narrow, by a few tenths of an eV or, in the widest, by over 2 eV, so levels may lie further from one edge or both than is given, and one just inside the true gap may be missed."]}, "run_times": {"this_property": ["Our DFT code, r²SCAN single point (28 atoms, 24 k-points): 15 s on 4 vCPUs (AMD EPYC).", "Our DFT code, HSE06 single point with band energies (28 atoms, 42 k-points, bands at 2 k-points): 7.6 min on 16 vCPUs (AMD EPYC).", "Our DFT code, r²SCAN single point with band energies (28 atoms, 54 k-points, bands at 4 k-points): 11 s on 16 vCPUs (AMD EPYC).", "Our DFT code, r²SCAN DFPT Γ-point phonons, permittivity and Born charges with their ground state (28 atoms, 72 k-points, further k-points of its own for the field's response): 6.0 min on 16 vCPUs (AMD EPYC).", "pydefect, finite-size charge corrections, 20 runs: 2 to 7 s each on 4 vCPUs (AMD EPYC), summing to 57 s.", "Its runs, timed or not, include those on the perfect crystal, and the semilocal search for the defect's structures."]}}